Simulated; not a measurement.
{"formula": "Ni3Si", "space_group": "Pm-3m", "property": "vacancy", "of": {"defect": "Si vacancy", "charge": 0}, "method": {"name": "r²SCAN supercell, relaxed in a fixed cell", "program": "dft", "known_error": "In 25 pure metals the vacancy's energy was 0.3 eV from the measured one on average and up to 1.1 eV off; no alloy or metallic compound was checked, and of magnetic compounds only two oxides, whose O vacancies were 0.3 and 0.9 eV too high."}, "notes": ["It is in a supercell of 64 atoms that repeats every 9.8 Å.", "In the compound the chemical potential of Si is at most its element's, and wherever it is lower, the vacancy costs less by as much."], "caution": "Some of these results are doubtful; see the notes after them.", "structure": {"cell": {"a": 3.464}, "sites": [["Ni", "3c", 0, 0.5, 0.5], ["Si", "1a", 0, 0, 0]], "relaxed_in": "r²SCAN", "starting_structure": "a calculated one from the Materials Project"}, "values": {"formation_energy_with_its_atom_put_in_its_element_eV": 3.52, "the_same_with_no_atom_moved_eV": 3.57, "element_as": "Si (space group Fd-3m)", "change_of_net_moment_muB": null}, "ground_state": {"method": "r²SCAN", "program": "dft", "energy_above_hull_meV_per_atom": 0, "magnetic_order": "none"}, "notes_on_the_results": {"notes": ["Relaxing moves the nearest atoms: 12 Ni by 0.01 Å inwards on average.", "A learned potential (PET-OMat) gave DFT its first guess, and found no other low minimum by pushing the atoms around this vacancy.", "It came out with a moment of 6.4 μB, which isn't settled, since r²SCAN gives false moments to some non-magnetic metals.", "The remaining notes are on the crystal's structure and ground state.", "Learned potentials relaxed some other structures of this formula and put them higher, and DFT didn't calculate them, so one may still be lower."]}, "run_times": {"this_property": ["The learned potential PET-OMat, relaxations of a supercell with a vacancy (63 atoms, 1 defect position): 26 s on 16 vCPUs (Intel Xeon).", "r²SCAN relaxation in a fixed cell, 3 runs (3×3×3 k-mesh, 4 steps): from 69 s (63 atoms) to 2.7 min (63 atoms, spin-polarised) on 16 vCPUs (AMD EPYC), summing to 5.7 min.", "r²SCAN single point, 4 runs (63 atoms, spin-polarised): from 49 s (3×3×3 k-mesh) to 4.5 min (6×6×6 k-mesh) on 16 vCPUs, summing to 7.7 min.", "r²SCAN single point, 2 runs (4 atoms): 2 s (432 k-points) and 6 s (3,456 k-points) on 4 vCPUs (AMD EPYC).", "Together these used 3.7 vCPU-hours.", "Its runs, timed or not, include those on the perfect crystal, but not any shared ones behind its element's energy."]}}